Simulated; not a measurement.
{"material": "TiIr on F-terminated diamond(110)", "family": "contacts to diamond", "design": {"semiconductor": "diamond", "face": "(110)", "contact": "TiIr", "termination": "F"}, "name": "TiIr on F-terminated diamond(110)", "semiconductor": "diamond", "semiconductor_face": "(110)", "contact": "TiIr", "contact_structure": "relaxed from COD 1523519", "contact_space_group": "P4/mmm", "spin": "none, so any magnetic order is left out", "terminating_element": "F", "segregated_element": null, "method": "Periodic cells of alternating semiconductor and contact, each with two interfaces and its own orientation of the contact, which takes the strain. The learned potential PET-MAD chose each cell's endings and arrangement. Our DFT code then relaxed all but the semiconductor's middle in r²SCAN (PAW, 480 eV). That build's own runs of the bulk crystals set its energies and levels against tables of the crystals' lattices, energies of formation and HSE06 band edges. Those tables and the comparison with measurements were made beforehand, with older builds of our DFT code. A barrier joins r²SCAN's Fermi level to the bulk's HSE06 band edges through the electrostatic potential in that middle, with spin–orbit coupling in the valence edge. It and the interface energy are means of the cell's two interfaces. The interface energy is against the bulk semiconductor and the strained contact, whose strain energy is the learned potential's, at the chemical potentials given, which are in the middle of any range that is left free, and against the pure element for any added atoms. That with no reservoir has each cell at the potentials that favour it least, of those that the two crystals allow. A relaxation has settled once its forces are under 0.12 eV/Å and the next step promises under 0.03 eV, or once they are under 0.35 eV/Å and two steps have gained under 0.03 eV.", "check_against_measurements": {"summary": "This method failed its comparison with measurements on such contacts. Against published hole barriers of 38 contacts on bare or terminated diamond, it was 0.62 eV off (root mean square), and 0.31 eV too high on average. The difference between two contacts or terminations was 0.66 eV off, which ties with the 0.67 eV of predicting none. Compounds and interface energies are unchecked. That comparison came before terminated faces were made to keep their order, and a rerun of most of those cases was no better. The calculated gap is 5.30 eV, against a measured 5.47 (as quoted by Baumann and Nemanich, Journal of Applied Physics 83, 2072, 1998). So these values are this method's, and aren't known to be a real contact's.", "properties": {}}, "notes": ["every interface is clean and at 0 K; the search lets the outer 3 to 4 Å of each crystal mix, which for a reactive metal can take up most or all of the contact, as that may be only 11 Å thick", "the search is short and can miss the lowest arrangement, and the barriers have no image lowering or band bending", "the k-mesh is shifted to leave out the zone's centre, so states at a band's very edge aren't sampled; a negative barrier means that the Fermi level lies in the band, and its size is rough", "VASP supplied the band edges' small steps from the k-mesh to the true extrema, and the spin–orbit shift", "each face has one terminating atom for each of its outer atoms, and the search favoured arrangements that keep that layer on it under the contact"], "electron_barrier_eV": 1.73, "hole_barrier_eV": 3.56, "hse06_band_gap_eV": 5.3, "interface_energy_J_per_m2": null, "interface_energy_with_no_reservoir_J_per_m2": null, "values_are": "means over the cells", "cells_without_a_result": 0, "barrier_standard_error_eV": 0.49, "barrier_standard_error_is": "from these cells' scatter", "chemical_potentials_against_the_elements_eV": {"C": 0.0, "Ti": -0.94, "Ir": -0.94}, "cells": [{"contact_face": "(001)", "contact_strains_percent": [5.4, -0.6], "area_angstrom2": 53.8, "formula": "C156F24Ir24Ti26", "electron_barrier_eV": 2.49, "hole_barrier_eV": 2.8, "interface_energy_J_per_m2": null, "rough_electron_barriers_at_the_semiconductors_upper_and_lower_faces_from_the_field_in_its_middle_eV": [2.86, 2.12], "k_mesh": [6, 2, 1], "largest_force_eV_per_angstrom": 0.329, "relaxation_settled": true, "thickest_mixed_layer_angstrom": 0.0, "contact_atoms": 50, "contact_atoms_over_3.6_angstrom_from_the_semiconductors": 50, "structure_from_the_learned_potential": {"lattice_angstrom": [[2.518, 3.561, 0.0], [-10.071, 7.121, 0.0], [3.682, -1.986, 34.778]], "species": ["Ir", "Ir", "Ir", "Ir", "Ir", "Ir", "Ti", "Ti", "Ti", "Ti", "F", "F", "F", "F", "F", "F", "F", "F", "F", "F", "F", "F", "C", "C", "C", "C", "C", "C", "C", "C", "C", "C", "C", "C", "C", "C", "C", "C", "C", "C", "C", "C", "C", "C", "C", "C", "C", "C", "C", "C", "C", "C", "C", "C", "C", "C", "C", "C", "C", "C", "C", "C", "C", "C", "C", "C", "C", "C", "C", "C", "C", "C", "C", "C", "C", "C", "C", "C", "C", "C", "C", "C", "C", "C", "C", "C", "C", "C", "C", "C", "C", "C", "C", "C", "C", "C", "C", "C", "C", "C", "C", "C", "C", "C", "C", "C", "C", "C", "C", "C", "C", "C", "C", "C", "C", "C", "C", "C", "C", "C", "C", "C", "C", "C", "C", "C", "C", "C", "C", "C", "C", "C", "C", "C", "C", "C", "C", "C", "C", "C", "C", "C", "C", "C", "C", "C", "C", "C", "C", "C", "C", "C", "C", "C", "C", "C", "C", "C", "C", "C", "C", "C", "C", "C", "C", "C", "C", "C", "C", "C", "C", "C", "C", "C", "C", "C", "C", "C", "F", "F", "F", "F", "F", "F", "F", "F", "F", "F", "F", "F", "Ti", "Ti", "Ti", "Ti", "Ir", "Ir", "Ir", "Ir", "Ir", "Ir", "Ti", "Ti", "Ti", "Ti", "Ti", "Ti", "Ir", "Ir", "Ir", "Ir", "Ir", "Ir", "Ti", "Ti", "Ti", "Ti", "Ti", "Ti", "Ir", "Ir", "Ir", "Ir", "Ir", "Ir", "Ti", "Ti", "Ti", "Ti", "Ti", "Ti"], "cartesian_positions_angstrom": [[-2.292, 5.209, -11.779], [1.105, 2.822, -11.783], [-1.847, 2.236, -11.796], [-5.245, 4.622, -11.534], [-8.542, 6.974, -11.531], [-5.637, 7.58, -11.359], [-3.728, 6.19, -10.082], [-0.586, 4.026, -10.271], [-7.549, 8.954, -10.081], [-6.895, 5.797, -10.021], [-6.291, 4.839, -8.096], [-1.265, 1.264, -8.106], [-6.27, 8.428, -8.116], [-2.498, 3.176, -8.119], [-8.79, 8.419, -8.148], [-1.251, 4.896, -8.169], [-3.796, 4.868, -8.156], [-7.53, 6.708, -8.11], [-7.519, 10.263, -8.172], [-0.018, 3.116, -8.186], [-2.511, 6.707, -8.159], [-5.059, 6.699, -8.128], [-1.261, 1.804, -6.855], [-2.512, 2.639, -6.86], [1.266, 1.824, -6.862], [-1.253, 5.371, -6.86], [-6.293, 8.938, -6.83], [-3.781, 5.369, -6.855], [-6.295, 5.372, -6.812], [-0.006, 2.639, -6.872], [-7.55, 6.199, -6.815], [-7.548, 9.768, -6.866], [-2.52, 6.189, -6.865], [-5.036, 6.196, -6.833], [1.26, 4.438, -5.661], [-2.52, 3.567, -5.667], [-0.0, 3.575, -5.674], [-1.262, 4.426, -5.671], [-8.815, 8.003, -5.668], [-6.297, 7.997, -5.65], [-3.778, 7.986, -5.648], [-7.556, 7.144, -5.65], [0.0, 0.019, -5.671], [-3.776, 4.426, -5.67], [-5.038, 7.135, -5.649], [-5.037, 3.569, -5.668], [-1.263, 1.78, -4.402], [-2.518, 2.67, -4.4], [-1.255, 5.34, -4.406], [-6.295, 8.907, -4.395], [-6.297, 5.341, -4.396], [-2.515, 6.225, -4.406], [-0.004, 2.667, -4.404], [-7.555, 6.232, -4.394], [-8.813, 8.907, -4.406], [-7.554, 9.794, -4.404], [-3.777, 5.338, -4.407], [-5.037, 6.224, -4.396], [-7.553, 7.121, -3.147], [-6.294, 8.011, -3.147], [-2.518, 7.121, -3.147], [-3.777, 4.451, -3.147], [-5.036, 7.121, -3.147], [-3.777, 8.011, -3.147], [-2.518, 3.561, -3.147], [-1.259, 4.451, -3.147], [-7.553, 10.682, -3.147], [-8.812, 8.011, -3.147], [-0.0, 3.561, -3.147], [-1.259, 0.89, -3.147], [-6.294, 8.902, -1.888], [-7.553, 6.231, -1.888], [-3.777, 5.341, -1.888], [-2.518, 6.231, -1.888], [-6.294, 5.341, -1.888], [-5.036, 6.231, -1.888], [-1.259, 5.341, -1.888], [-2.518, 2.67, -1.888], [-8.812, 8.902, -1.888], [-7.553, 9.792, -1.888], [-1.259, 1.78, -1.888], [-0.0, 2.67, -1.888], [-7.553, 7.121, -0.629], [-6.294, 8.011, -0.629], [-2.518, 7.121, -0.629], [-3.777, 4.451, -0.629], [-5.036, 7.121, -0.629], [-3.777, 8.011, -0.629], [-2.518, 3.561, -0.629], [-1.259, 4.451, -0.629], [-7.553, 10.682, -0.629], [-8.812, 8.011, -0.629], [-0.0, 3.561, -0.629], [1.259, 4.451, -0.629], [-6.294, 8.902, 0.629], [-7.553, 6.231, 0.629], [-3.777, 5.341, 0.629], [-2.518, 6.231, 0.629], [-6.294, 5.341, 0.629], [-5.036, 6.231, 0.629], [-1.259, 5.341, 0.629], [-2.518, 2.67, 0.629], [-8.812, 8.902, 0.629], [-7.553, 9.792, 0.629], [-1.259, 1.78, 0.629], [0.0, 2.67, 0.629], [-7.553, 7.121, 1.888], [-6.294, 8.011, 1.888], [-2.518, 7.121, 1.888], [-3.777, 4.451, 1.888], [-5.036, 7.121, 1.888], [-3.777, 8.011, 1.888], [-2.518, 3.561, 1.888], [-1.259, 4.451, 1.888], [-7.553, 10.682, 1.888], [-8.812, 8.011, 1.888], [-0.0, 3.561, 1.888], [1.259, 4.451, 1.888], [-6.294, 8.902, 3.147], [-7.553, 6.231, 3.147], [-3.777, 5.341, 3.147], [-2.518, 6.231, 3.147], [-6.294, 5.341, 3.147], [-5.036, 6.231, 3.147], [-1.259, 5.341, 3.147], [-2.518, 2.67, 3.147], [-8.812, 8.902, 3.147], [-7.553, 9.792, 3.147], [-1.259, 1.78, 3.147], [-0.0, 2.67, 3.147], [-5.037, 7.128, 4.401], [-5.036, 3.564, 4.4], [0.002, 3.566, 4.399], [-2.515, 3.562, 4.403], [-1.254, 0.886, 4.403], [-6.296, 8.012, 4.405], [-3.775, 4.452, 4.405], [-1.257, 4.454, 4.403], [0.004, -0.004, 4.41], [-7.554, 7.123, 4.404], [-3.777, 8.012, 4.405], [-8.81, 8.012, 4.406], [-6.298, 5.344, 5.665], [-1.261, 5.343, 5.655], [-6.294, 8.904, 5.666], [-2.518, 2.664, 5.654], [-2.519, 6.231, 5.654], [-7.554, 6.23, 5.662], [1.257, 1.788, 5.665], [-0.005, 2.668, 5.656], [-3.78, 5.344, 5.668], [-1.26, 1.774, 5.662], [-5.038, 6.232, 5.659], [-7.554, 9.789, 5.671], [-6.295, 7.988, 6.924], [-1.255, 4.43, 6.908], [-2.515, 3.577, 6.916], [-5.04, 3.572, 6.917], [-7.555, 7.134, 6.932], [-0.0, 3.567, 6.93], [-8.811, 8.004, 6.929], [-3.781, 7.991, 6.93], [-3.78, 4.425, 6.925], [-1.262, 0.868, 6.921], [-5.039, 7.127, 6.934], [-10.068, 7.144, 6.932], [-1.261, 5.373, 8.073], [-6.3, 8.933, 8.104], [-2.52, 2.626, 8.086], [-2.512, 6.204, 8.1], [-7.548, 9.77, 8.12], [-0.002, 2.633, 8.131], [-7.553, 6.19, 8.114], [1.269, 1.817, 8.127], [-3.767, 5.373, 8.106], [-1.261, 1.806, 8.099], [-6.294, 5.369, 8.12], [-5.034, 6.191, 8.129], [-1.278, 4.831, 9.345], [-2.505, 6.727, 9.37], [-0.021, 3.084, 9.454], [-7.557, 6.699, 9.411], [-8.781, 8.423, 9.404], [-6.287, 8.41, 9.395], [-1.28, 1.256, 9.366], [-7.527, 10.274, 9.432], [-2.515, 3.112, 9.392], [-3.759, 4.884, 9.411], [-5.042, 6.701, 9.42], [-6.314, 4.861, 9.425], [-6.42, 6.075, 11.371], [-0.117, 4.346, 11.324], [-7.16, 9.225, 11.389], [-3.37, 3.923, 11.347], [-5.316, 7.97, 12.861], [-8.208, 7.339, 12.891], [-1.582, 2.683, 12.744], [-1.931, 5.579, 12.73], [1.363, 3.256, 12.976], [-4.863, 4.978, 12.978], [-0.434, 4.533, 14.62], [0.001, 1.547, 14.524], [-3.478, 6.671, 14.6], [-3.126, 3.758, 14.651], [-6.984, 9.145, 14.534], [-6.502, 6.138, 14.586], [-1.49, 2.601, 16.453], [1.403, 3.224, 16.103], [-4.9, 5.01, 16.356], [-1.94, 5.589, 16.493], [-8.271, 7.389, 16.019], [-5.313, 7.969, 16.139], [-0.07, 4.265, 18.002], [0.367, 1.283, 18.006], [-3.801, 6.903, 17.98], [-3.204, 3.81, 17.995], [-7.018, 9.176, 17.986], [-6.799, 6.352, 17.983], [-1.514, 2.615, 19.582], [1.395, 3.228, 19.886], [-4.91, 5.018, 19.526], [-1.949, 5.593, 19.47], [-8.236, 7.371, 19.927], [-5.288, 7.958, 19.848], [-0.485, 4.552, 21.374], [0.03, 1.519, 21.472], [-3.423, 6.636, 21.363], [-3.225, 3.823, 21.402], [-6.974, 9.15, 21.394], [-6.428, 6.094, 21.453]]}, "structure_relaxed_in_r2scan": {"lattice_angstrom": [[2.518, 3.561, 0.0], [-10.071, 7.121, 0.0], [4.161, -1.75, 37.295]], "species": ["Ir", "Ir", "Ir", "Ir", "Ir", "Ir", "Ti", "Ti", "Ti", "Ti", "F", "F", "F", "F", "F", "F", "F", "F", "F", "F", "F", "F", "C", "C", "C", "C", "C", "C", "C", "C", "C", "C", "C", "C", "C", "C", "C", "C", "C", "C", "C", "C", "C", "C", "C", "C", "C", "C", "C", "C", "C", "C", "C", "C", "C", "C", "C", "C", "C", "C", "C", "C", "C", "C", "C", "C", "C", "C", "C", "C", "C", "C", "C", "C", "C", "C", "C", "C", "C", "C", "C", "C", "C", "C", "C", "C", "C", "C", "C", "C", "C", "C", "C", "C", "C", "C", "C", "C", "C", "C", "C", "C", "C", "C", "C", "C", "C", "C", "C", "C", "C", "C", "C", "C", "C", "C", "C", "C", "C", "C", "C", "C", "C", "C", "C", "C", "C", "C", "C", "C", "C", "C", "C", "C", "C", "C", "C", "C", "C", "C", "C", "C", "C", "C", "C", "C", "C", "C", "C", "C", "C", "C", "C", "C", "C", "C", "C", "C", "C", "C", "C", "C", "C", "C", "C", "C", "C", "C", "C", "C", "C", "C", "C", "C", "C", "C", "C", "C", "F", "F", "F", "F", "F", "F", "F", "F", "F", "F", "F", "F", "Ti", "Ti", "Ti", "Ti", "Ir", "Ir", "Ir", "Ir", "Ir", "Ir", "Ti", "Ti", "Ti", "Ti", "Ti", "Ti", "Ir", "Ir", "Ir", "Ir", "Ir", "Ir", "Ti", "Ti", "Ti", "Ti", "Ti", "Ti", "Ir", "Ir", "Ir", "Ir", "Ir", "Ir", "Ti", "Ti", "Ti", "Ti", "Ti", "Ti"], "cartesian_positions_angstrom": [[-2.196, 5.403, -13.106], [1.144, 2.986, -13.238], [-1.803, 2.43, -13.183], [-5.068, 4.842, -12.972], [-8.422, 7.055, -13.282], [-5.522, 7.722, -12.864], [-3.701, 6.681, -11.514], [-0.48, 4.165, -11.79], [-7.467, 8.777, -11.682], [-6.838, 5.951, -11.412], [-6.46, 4.494, -10.093], [-1.283, 1.268, -8.113], [-6.333, 8.37, -8.091], [-2.484, 3.18, -8.11], [-8.692, 8.202, -8.01], [-1.271, 4.919, -8.172], [-3.733, 4.934, -8.157], [-7.418, 7.47, -10.215], [-7.589, 10.194, -8.166], [0.007, 3.091, -8.172], [-2.639, 6.926, -8.011], [-5.01, 6.757, -8.099], [-1.258, 1.801, -6.87], [-2.515, 2.648, -6.868], [1.289, 1.767, -6.847], [-1.277, 5.403, -6.899], [-6.265, 8.94, -6.86], [-3.793, 5.383, -6.87], [-6.337, 5.429, -6.763], [0.02, 2.608, -6.9], [-7.516, 6.148, -6.764], [-7.541, 9.75, -6.876], [-2.549, 6.241, -6.845], [-5.07, 6.194, -6.863], [1.262, 4.435, -5.674], [-2.52, 3.576, -5.674], [0.005, 3.568, -5.696], [-1.262, 4.445, -5.696], [-8.804, 8.002, -5.644], [-6.293, 8.002, -5.657], [-3.784, 7.983, -5.673], [-7.545, 7.15, -5.671], [0.006, 0.011, -5.677], [-3.784, 4.438, -5.673], [-5.036, 7.133, -5.66], [-5.046, 3.571, -5.642], [-1.259, 1.778, -4.411], [-2.516, 2.672, -4.412], [-1.258, 5.342, -4.415], [-6.29, 8.904, -4.402], [-6.298, 5.344, -4.396], [-2.518, 6.23, -4.4], [-0.001, 2.669, -4.416], [-7.55, 6.232, -4.393], [-8.812, 8.902, -4.4], [-7.552, 9.79, -4.407], [-3.777, 5.342, -4.408], [-5.038, 6.23, -4.404], [-7.553, 7.121, -3.147], [-6.294, 8.011, -3.147], [-2.518, 7.121, -3.147], [-3.777, 4.451, -3.147], [-5.036, 7.121, -3.147], [-3.777, 8.011, -3.147], [-2.518, 3.561, -3.147], [-1.259, 4.451, -3.147], [-7.553, 10.682, -3.147], [-8.812, 8.011, -3.147], [0.0, 3.561, -3.147], [-1.259, 0.89, -3.147], [-6.294, 8.902, -1.888], [-7.553, 6.231, -1.888], [-3.777, 5.341, -1.888], [-2.518, 6.231, -1.888], [-6.294, 5.341, -1.888], [-5.036, 6.231, -1.888], [-1.259, 5.341, -1.888], [-2.518, 2.67, -1.888], [-8.812, 8.902, -1.888], [-7.553, 9.792, -1.888], [-1.259, 1.78, -1.888], [0.0, 2.67, -1.888], [-7.553, 7.121, -0.629], [-6.294, 8.011, -0.629], [-2.518, 7.121, -0.629], [-3.777, 4.451, -0.629], [-5.036, 7.121, -0.629], [-3.777, 8.011, -0.629], [-2.518, 3.561, -0.629], [-1.259, 4.451, -0.629], [-7.553, 10.682, -0.629], [-8.812, 8.011, -0.629], [0.0, 3.561, -0.629], [1.259, 4.451, -0.629], [-6.294, 8.902, 0.629], [-7.553, 6.231, 0.629], [-3.777, 5.341, 0.629], [-2.518, 6.231, 0.629], [-6.294, 5.341, 0.629], [-5.036, 6.231, 0.629], [-1.259, 5.341, 0.629], [-2.518, 2.67, 0.629], [-8.812, 8.902, 0.629], [-7.553, 9.792, 0.629], [-1.259, 1.78, 0.629], [0.0, 2.67, 0.629], [-7.553, 7.121, 1.888], [-6.294, 8.011, 1.888], [-2.518, 7.121, 1.888], [-3.777, 4.451, 1.888], [-5.036, 7.121, 1.888], [-3.777, 8.011, 1.888], [-2.518, 3.561, 1.888], [-1.259, 4.451, 1.888], [-7.553, 10.682, 1.888], [-8.812, 8.011, 1.888], [0.0, 3.561, 1.888], [1.259, 4.451, 1.888], [-6.294, 8.902, 3.147], [-7.553, 6.231, 3.147], [-3.777, 5.341, 3.147], [-2.518, 6.231, 3.147], [-6.294, 5.341, 3.147], [-5.036, 6.231, 3.147], [-1.259, 5.341, 3.147], [-2.518, 2.67, 3.147], [-8.812, 8.902, 3.147], [-7.553, 9.792, 3.147], [-1.259, 1.78, 3.147], [0.0, 2.67, 3.147], [-5.036, 7.119, 4.41], [-5.037, 3.56, 4.411], [0.001, 3.566, 4.407], [-2.521, 3.562, 4.4], [-1.258, 0.894, 4.404], [-6.296, 8.008, 4.408], [-3.778, 4.449, 4.405], [-1.26, 4.451, 4.408], [0.0, 0.003, 4.405], [-7.555, 7.121, 4.407], [-3.777, 8.007, 4.409], [-8.814, 8.013, 4.406], [-6.295, 5.338, 5.669], [-1.259, 5.343, 5.67], [-6.298, 8.9, 5.66], [-2.519, 2.676, 5.645], [-2.519, 6.226, 5.674], [-7.558, 6.221, 5.666], [1.259, 1.782, 5.662], [0.0, 2.676, 5.668], [-3.778, 5.336, 5.665], [-1.262, 1.788, 5.656], [-5.035, 6.221, 5.662], [-7.553, 9.787, 5.656], [-6.302, 7.968, 6.944], [-1.261, 4.443, 6.935], [-2.512, 3.556, 6.927], [-5.033, 3.568, 6.944], [-7.556, 7.13, 6.921], [-0.003, 3.588, 6.943], [-8.818, 8.001, 6.914], [-3.784, 7.983, 6.936], [-3.771, 4.432, 6.926], [-1.261, 0.894, 6.905], [-5.042, 7.11, 6.918], [-10.076, 7.165, 6.941], [-1.229, 5.393, 8.155], [-6.343, 8.996, 8.019], [-2.516, 2.646, 8.085], [-2.512, 6.191, 8.155], [-7.521, 9.696, 8.003], [-0.0, 2.644, 8.146], [-7.581, 6.196, 8.126], [1.267, 1.813, 8.115], [-3.766, 5.35, 8.14], [-1.276, 1.833, 8.102], [-6.306, 5.37, 8.129], [-5.047, 6.197, 8.116], [-1.282, 4.772, 9.381], [-2.562, 6.673, 9.431], [-0.027, 3.06, 9.441], [-7.512, 6.773, 9.36], [-8.857, 8.334, 9.332], [-6.467, 8.282, 11.202], [-1.18, 1.095, 9.25], [-8.046, 10.721, 11.392], [-2.046, 2.63, 11.188], [-3.724, 4.728, 9.356], [-5.132, 6.863, 9.302], [-6.251, 4.914, 9.416], [-6.045, 6.848, 12.481], [0.7, 4.658, 12.523], [-6.799, 9.756, 12.576], [-2.574, 4.022, 12.425], [-4.792, 8.446, 13.984], [-7.706, 7.775, 14.172], [-0.979, 3.046, 14.15], [-1.379, 5.925, 13.787], [1.923, 3.668, 14.426], [-4.311, 5.393, 13.846], [0.024, 4.994, 15.785], [0.657, 1.884, 15.852], [-2.929, 7.092, 15.568], [-2.767, 4.297, 15.719], [-6.357, 9.508, 15.76], [-5.803, 6.468, 15.631], [-1.002, 3.051, 17.447], [1.992, 3.606, 17.449], [-4.349, 5.423, 17.526], [-1.457, 6.044, 17.593], [-7.611, 7.731, 17.202], [-4.679, 8.338, 17.216], [0.323, 4.777, 19.038], [0.936, 1.675, 19.079], [-3.294, 7.336, 19.138], [-2.726, 4.266, 19.116], [-6.256, 9.429, 19.102], [-6.136, 6.676, 19.16], [-0.938, 2.996, 20.505], [1.98, 3.607, 20.653], [-4.347, 5.39, 20.845], [-1.393, 5.99, 20.616], [-7.704, 7.776, 20.987], [-4.761, 8.354, 21.035], [0.25, 4.851, 22.394], [0.541, 1.965, 22.507], [-2.895, 7.028, 22.421], [-2.445, 4.08, 22.469], [-6.561, 9.643, 22.472], [-6.014, 6.57, 22.588]]}}, {"contact_face": "(001)", "contact_strains_percent": [5.4, -0.6], "area_angstrom2": 53.8, "formula": "C168F24Ir24Ti26", "electron_barrier_eV": 1.87, "hole_barrier_eV": 3.42, "interface_energy_J_per_m2": null, "rough_electron_barriers_at_the_semiconductors_upper_and_lower_faces_from_the_field_in_its_middle_eV": [2.15, 1.6], "k_mesh": [4, 4, 1], "largest_force_eV_per_angstrom": 0.164, "relaxation_settled": true, "thickest_mixed_layer_angstrom": 0.0, "contact_atoms": 50, "contact_atoms_over_3.6_angstrom_from_the_semiconductors": 50, "structure_from_the_learned_potential": {"lattice_angstrom": [[5.035, 3.561, 0.0], [-5.035, 7.121, 0.0], [0.349, -4.142, 35.889]], "species": ["Ir", "Ir", "Ir", "Ir", "Ir", "Ir", "Ti", "Ti", "Ti", "Ti", "F", "F", "F", "F", "F", "F", "F", "F", "F", "F", "F", "F", "C", "C", "C", "C", "C", "C", "C", "C", "C", "C", "C", "C", "C", "C", "C", "C", "C", "C", "C", "C", "C", "C", "C", "C", "C", "C", "C", "C", "C", "C", "C", "C", "C", "C", "C", "C", "C", "C", "C", "C", "C", "C", "C", "C", "C", "C", "C", "C", "C", "C", "C", "C", "C", "C", "C", "C", "C", "C", "C", "C", "C", "C", "C", "C", "C", "C", "C", "C", "C", "C", "C", "C", "C", "C", "C", "C", "C", "C", "C", "C", "C", "C", "C", "C", "C", "C", "C", "C", "C", "C", "C", "C", "C", "C", "C", "C", "C", "C", "C", "C", "C", "C", "C", "C", "C", "C", "C", "C", "C", "C", "C", "C", "C", "C", "C", "C", "C", "C", "C", "C", "C", "C", "C", "C", "C", "C", "C", "C", "C", "C", "C", "C", "C", "C", "C", "C", "C", "C", "C", "C", "C", "C", "C", "C", "C", "C", "C", "C", "C", "C", "C", "C", "C", "C", "C", "C", "C", "C", "C", "C", "C", "C", "C", "C", "C", "C", "C", "C", "F", "F", "F", "F", "F", "F", "F", "F", "F", "F", "F", "F", "Ti", "Ti", "Ti", "Ti", "Ir", "Ir", "Ir", "Ir", "Ir", "Ir", "Ti", "Ti", "Ti", "Ti", "Ti", "Ti", "Ir", "Ir", "Ir", "Ir", "Ir", "Ir", "Ti", "Ti", "Ti", "Ti", "Ti", "Ti", "Ir", "Ir", "Ir", "Ir", "Ir", "Ir", "Ti", "Ti", "Ti", "Ti", "Ti", "Ti"], "cartesian_positions_angstrom": [[-3.407, 7.594, -14.311], [-0.895, 9.38, -14.136], [0.011, 2.88, -14.213], [-1.766, 5.197, -14.164], [2.363, 4.55, -13.966], [0.872, 7.077, -13.93], [3.074, 6.486, -12.662], [1.173, 9.341, -12.632], [2.04, 2.296, -12.651], [0.197, 5.143, -12.567], [1.256, 1.303, -10.676], [2.562, 3.137, -10.674], [-0.012, 10.261, -10.662], [1.222, 8.415, -10.638], [-1.262, 4.839, -10.638], [1.3, 4.835, -10.616], [0.015, 6.654, -10.68], [3.756, 4.882, -10.663], [-1.246, 8.372, -10.615], [-2.536, 6.68, -10.688], [0.012, 3.146, -10.65], [2.481, 6.727, -10.618], [1.258, 1.809, -9.378], [-0.011, 9.76, -9.364], [-1.266, 1.812, -9.377], [2.519, 2.628, -9.371], [-2.524, 6.196, -9.384], [-1.259, 8.924, -9.366], [-3.787, 5.385, -9.352], [-0.004, 6.19, -9.368], [-1.262, 5.375, -9.359], [1.252, 5.368, -9.339], [-0.004, 2.631, -9.366], [2.51, 6.191, -9.335], [-3.778, 7.992, -8.186], [-0.004, 0.019, -8.18], [3.771, 4.433, -8.185], [1.252, 8.003, -8.174], [2.517, 3.571, -8.187], [-1.255, 4.438, -8.171], [-0.001, 7.139, -8.185], [-2.518, 7.139, -8.188], [1.255, 4.429, -8.167], [-1.259, 8.001, -8.18], [-2.518, 3.582, -8.17], [0.002, 3.569, -8.175], [-2.52, 6.228, -6.927], [-0.003, 9.794, -6.919], [-1.261, 5.344, -6.915], [1.256, 1.778, -6.92], [1.256, 8.909, -6.918], [2.516, 2.667, -6.924], [1.258, 5.332, -6.916], [-1.262, 1.781, -6.918], [-0.0, 6.226, -6.925], [-1.257, 8.896, -6.915], [-0.004, 2.665, -6.918], [2.511, 6.231, -6.908], [-1.258, 4.448, -5.663], [5.034, 3.558, -5.663], [-0.001, 3.553, -5.663], [-1.263, 8.007, -5.66], [-2.524, 7.116, -5.668], [3.774, 4.445, -5.666], [-3.782, 8.008, -5.668], [-0.001, 7.116, -5.665], [1.255, 8.015, -5.664], [1.252, 4.448, -5.661], [2.516, 7.123, -5.66], [2.513, 3.556, -5.666], [1.257, 1.774, -4.413], [-1.262, 8.9, -4.406], [-1.257, 5.338, -4.403], [-0.004, 9.789, -4.409], [-3.779, 5.343, -4.405], [-1.262, 1.773, -4.408], [2.512, 2.666, -4.406], [-0.002, 2.663, -4.409], [-2.517, 6.227, -4.408], [1.258, 5.34, -4.407], [2.52, 6.231, -4.407], [-0.003, 6.234, -4.404], [-2.518, 7.121, -3.147], [1.259, 8.011, -3.147], [2.518, 3.561, -3.147], [-3.777, 8.011, -3.147], [0.0, 3.561, -3.147], [3.777, 4.451, -3.147], [-0.0, 7.121, -3.147], [-1.259, 4.451, -3.147], [-0.0, 0.0, -3.147], [-1.259, 8.011, -3.147], [-2.518, 3.561, -3.147], [1.259, 4.451, -3.147], [-1.259, 8.902, -1.888], [-2.518, 6.231, -1.888], [3.777, 5.341, -1.888], [2.518, 2.67, -1.888], [1.259, 5.341, -1.888], [-0.0, 2.67, -1.888], [-3.777, 5.341, -1.888], [0.0, 6.231, -1.888], [1.259, 1.78, -1.888], [-0.0, 9.792, -1.888], [-1.259, 5.341, -1.888], [2.518, 6.231, -1.888], [-0.0, 0.0, -0.629], [-1.259, 8.011, -0.629], [-0.0, 3.561, -0.629], [3.777, 4.451, -0.629], [-2.518, 3.561, -0.629], [1.259, 4.451, -0.629], [-2.518, 7.121, -0.629], [1.259, 8.011, -0.629], [2.518, 3.561, -0.629], [1.259, 0.89, -0.629], [0.0, 7.121, -0.629], [-1.259, 4.451, -0.629], [1.259, 1.78, 0.629], [0.0, 9.792, 0.629], [1.259, 5.341, 0.629], [0.0, 2.67, 0.629], [-1.259, 5.341, 0.629], [2.518, 6.231, 0.629], [-1.259, 8.902, 0.629], [-2.518, 6.231, 0.629], [-1.259, 1.78, 0.629], [2.518, 2.67, 0.629], [-3.777, 5.341, 0.629], [0.0, 6.231, 0.629], [2.518, 3.561, 1.888], [1.259, 0.89, 1.888], [-2.518, 3.561, 1.888], [1.259, 4.451, 1.888], [0.0, 7.121, 1.888], [-1.259, 4.451, 1.888], [-0.0, 0.0, 1.888], [-1.259, 8.011, 1.888], [-0.0, 3.561, 1.888], [3.777, 4.451, 1.888], [-2.518, 7.121, 1.888], [1.259, 8.011, 1.888], [-1.259, 1.78, 3.147], [2.518, 2.67, 3.147], [-1.259, 5.341, 3.147], [2.518, 6.231, 3.147], [-3.777, 5.341, 3.147], [-0.0, 6.231, 3.147], [1.259, 1.78, 3.147], [0.0, 9.792, 3.147], [1.259, 5.341, 3.147], [0.0, 2.67, 3.147], [-1.259, 8.902, 3.147], [-2.518, 6.231, 3.147], [1.257, 4.449, 4.398], [0.002, 3.562, 4.399], [-3.772, 8.005, 4.405], [5.04, 3.565, 4.405], [-2.517, 3.571, 4.406], [3.777, 4.441, 4.405], [-1.258, 8.011, 4.406], [1.261, 8.01, 4.406], [2.516, 3.561, 4.41], [0.0, 7.133, 4.408], [-2.514, 7.126, 4.404], [-1.252, 4.446, 4.412], [-1.254, 1.791, 5.665], [0.0, 2.651, 5.656], [1.255, 5.361, 5.655], [2.523, 6.213, 5.657], [-0.006, 6.218, 5.666], [-1.256, 8.921, 5.667], [-3.778, 5.36, 5.668], [2.518, 2.654, 5.677], [1.26, 1.792, 5.672], [-0.003, 9.777, 5.673], [-1.26, 5.359, 5.671], [-2.515, 6.216, 5.664], [1.264, 4.41, 6.821], [3.79, 4.421, 6.85], [0.0, 7.162, 6.845], [-1.26, 7.987, 6.853], [-0.004, 3.588, 6.829], [-2.516, 3.594, 6.844], [2.529, 3.592, 6.864], [-1.256, 4.417, 6.856], [0.01, 0.03, 6.868], [-3.766, 7.973, 6.854], [1.26, 7.993, 6.866], [-2.51, 7.146, 6.854], [3.807, 4.934, 8.134], [1.251, 4.955, 8.1], [1.236, 8.483, 8.166], [0.028, 3.07, 8.118], [-1.236, 4.891, 8.162], [-1.254, 8.5, 8.147], [-0.035, 6.635, 8.14], [2.502, 3.11, 8.162], [1.299, 1.355, 8.16], [-2.494, 6.609, 8.11], [2.508, 6.638, 8.142], [-0.009, 10.217, 8.179], [-1.111, 3.365, 10.051], [0.723, 0.524, 10.135], [-0.153, 7.571, 10.126], [1.745, 4.738, 10.159], [-0.457, 5.302, 11.422], [1.948, 6.991, 11.659], [1.045, 2.782, 11.444], [3.724, 4.673, 11.693], [-2.221, 7.612, 11.628], [0.303, 9.388, 11.797], [1.466, 4.888, 13.305], [3.147, 2.559, 13.262], [-0.178, 7.239, 13.38], [-0.866, 3.222, 13.299], [0.79, 0.852, 13.396], [-2.54, 5.548, 13.263], [1.994, 7.018, 14.809], [3.651, 4.644, 14.83], [0.301, 9.386, 14.832], [-0.539, 5.233, 15.197], [1.143, 2.87, 15.17], [-2.212, 7.612, 15.111], [1.652, 5.016, 16.682], [3.343, 2.629, 16.682], [-0.019, 7.389, 16.7], [-1.058, 3.098, 16.695], [0.633, 0.706, 16.696], [-2.739, 5.47, 16.679], [1.975, 7.013, 18.541], [3.666, 4.646, 18.546], [0.29, 9.394, 18.572], [-0.536, 5.237, 18.261], [1.142, 2.858, 18.201], [-2.209, 7.618, 18.199], [1.493, 4.864, 19.999], [3.136, 2.52, 20.075], [-0.21, 7.3, 20.119], [-0.864, 3.174, 20.113], [0.798, 0.857, 20.081], [-2.565, 5.593, 19.983]]}, "structure_relaxed_in_r2scan": {"lattice_angstrom": [[5.035, 3.561, 0.0], [-5.035, 7.121, 0.0], [-0.402, -4.227, 37.458]], "species": ["Ir", "Ir", "Ir", "Ir", "Ir", "Ir", "Ti", "Ti", "Ti", "Ti", "F", "F", "F", "F", "F", "F", "F", "F", "F", "F", "F", "F", "C", "C", "C", "C", "C", "C", "C", "C", "C", "C", "C", "C", "C", "C", "C", "C", "C", "C", "C", "C", "C", "C", "C", "C", "C", "C", "C", "C", "C", "C", "C", "C", "C", "C", "C", "C", "C", "C", "C", "C", "C", "C", "C", "C", "C", "C", "C", "C", "C", "C", "C", "C", "C", "C", "C", "C", "C", "C", "C", "C", "C", "C", "C", "C", "C", "C", "C", "C", "C", "C", "C", "C", "C", "C", "C", "C", "C", "C", "C", "C", "C", "C", "C", "C", "C", "C", "C", "C", "C", "C", "C", "C", "C", "C", "C", "C", "C", "C", "C", "C", "C", "C", "C", "C", "C", "C", "C", "C", "C", "C", "C", "C", "C", "C", "C", "C", "C", "C", "C", "C", "C", "C", "C", "C", "C", "C", "C", "C", "C", "C", "C", "C", "C", "C", "C", "C", "C", "C", "C", "C", "C", "C", "C", "C", "C", "C", "C", "C", "C", "C", "C", "C", "C", "C", "C", "C", "C", "C", "C", "C", "C", "C", "C", "C", "C", "C", "C", "C", "F", "F", "F", "F", "F", "F", "F", "F", "F", "F", "F", "F", "Ti", "Ti", "Ti", "Ti", "Ir", "Ir", "Ir", "Ir", "Ir", "Ir", "Ti", "Ti", "Ti", "Ti", "Ti", "Ti", "Ir", "Ir", "Ir", "Ir", "Ir", "Ir", "Ti", "Ti", "Ti", "Ti", "Ti", "Ti", "Ir", "Ir", "Ir", "Ir", "Ir", "Ir", "Ti", "Ti", "Ti", "Ti", "Ti", "Ti"], "cartesian_positions_angstrom": [[-2.464, 8.157, -14.56], [0.032, 9.946, -14.477], [0.984, 3.461, -14.524], [-0.839, 5.755, -14.5], [3.395, 5.15, -14.48], [1.697, 7.628, -14.498], [3.938, 7.147, -13.084], [2.111, 9.821, -13.077], [3.007, 2.925, -13.052], [1.285, 5.652, -12.988], [1.253, 1.204, -10.574], [2.521, 3.063, -10.735], [-0.004, 10.162, -10.712], [1.293, 8.231, -10.556], [-1.33, 4.68, -10.55], [1.332, 4.855, -10.67], [-0.052, 6.584, -10.742], [3.756, 4.83, -10.604], [-1.276, 8.321, -10.585], [-2.532, 6.585, -10.752], [0.061, 3.101, -10.695], [2.57, 6.608, -11.847], [1.247, 1.808, -9.366], [0.008, 9.729, -9.408], [-1.31, 1.881, -9.373], [2.517, 2.628, -9.4], [-2.52, 6.16, -9.402], [-1.263, 8.918, -9.371], [-3.766, 5.319, -9.368], [0.003, 6.176, -9.423], [-1.265, 5.33, -9.362], [1.322, 5.444, -9.384], [-0.011, 2.65, -9.393], [2.519, 6.264, -9.301], [-3.78, 7.998, -8.182], [-0.002, 0.011, -8.207], [3.778, 4.451, -8.203], [1.264, 7.99, -8.153], [2.52, 3.589, -8.217], [-1.263, 4.438, -8.148], [-0.002, 7.129, -8.207], [-2.522, 7.129, -8.211], [1.264, 4.452, -8.211], [-1.262, 7.995, -8.182], [-2.516, 3.561, -8.135], [0.004, 3.586, -8.195], [-2.52, 6.225, -6.93], [0.0, 9.79, -6.931], [-1.255, 5.342, -6.913], [1.258, 1.78, -6.925], [1.253, 8.899, -6.915], [2.517, 2.67, -6.939], [1.264, 5.344, -6.924], [-1.26, 1.782, -6.92], [0.001, 6.227, -6.93], [-1.261, 8.901, -6.926], [0.0, 2.669, -6.93], [2.519, 6.239, -6.88], [-1.258, 4.451, -5.655], [5.033, 3.562, -5.67], [0.001, 3.56, -5.667], [-1.26, 8.012, -5.667], [-2.519, 7.122, -5.672], [3.778, 4.452, -5.668], [-3.777, 8.011, -5.667], [0.001, 7.124, -5.67], [1.259, 8.012, -5.655], [1.258, 4.45, -5.67], [2.519, 7.117, -5.639], [2.518, 3.562, -5.674], [1.258, 1.779, -4.407], [-1.26, 8.902, -4.408], [-1.257, 5.342, -4.403], [0.0, 9.792, -4.408], [-3.778, 5.342, -4.404], [-1.259, 1.78, -4.404], [2.517, 2.67, -4.41], [0.001, 2.669, -4.407], [-2.517, 6.231, -4.408], [1.259, 5.34, -4.405], [2.518, 6.232, -4.393], [0.0, 6.231, -4.407], [-2.518, 7.121, -3.147], [1.259, 8.011, -3.147], [2.518, 3.561, -3.147], [-3.777, 8.011, -3.147], [0.0, 3.561, -3.147], [3.777, 4.451, -3.147], [0.0, 7.121, -3.147], [-1.259, 4.451, -3.147], [0.0, 0.0, -3.147], [-1.259, 8.011, -3.147], [-2.518, 3.561, -3.147], [1.259, 4.451, -3.147], [-1.259, 8.902, -1.888], [-2.518, 6.231, -1.888], [3.777, 5.341, -1.888], [2.518, 2.67, -1.888], [1.259, 5.341, -1.888], [0.0, 2.67, -1.888], [-3.777, 5.341, -1.888], [0.0, 6.231, -1.888], [1.259, 1.78, -1.888], [0.0, 9.792, -1.888], [-1.259, 5.341, -1.888], [2.518, 6.231, -1.888], [0.0, 0.0, -0.629], [-1.259, 8.011, -0.629], [0.0, 3.561, -0.629], [3.777, 4.451, -0.629], [-2.518, 3.561, -0.629], [1.259, 4.451, -0.629], [-2.518, 7.121, -0.629], [1.259, 8.011, -0.629], [2.518, 3.561, -0.629], [1.259, 0.89, -0.629], [0.0, 7.121, -0.629], [-1.259, 4.451, -0.629], [1.259, 1.78, 0.629], [0.0, 9.792, 0.629], [1.259, 5.341, 0.629], [0.0, 2.67, 0.629], [-1.259, 5.341, 0.629], [2.518, 6.231, 0.629], [-1.259, 8.902, 0.629], [-2.518, 6.231, 0.629], [-1.259, 1.78, 0.629], [2.518, 2.67, 0.629], [-3.777, 5.341, 0.629], [0.0, 6.231, 0.629], [2.518, 3.561, 1.888], [1.259, 0.89, 1.888], [-2.518, 3.561, 1.888], [1.259, 4.451, 1.888], [0.0, 7.121, 1.888], [-1.259, 4.451, 1.888], [0.0, 0.0, 1.888], [-1.259, 8.011, 1.888], [0.0, 3.561, 1.888], [3.777, 4.451, 1.888], [-2.518, 7.121, 1.888], [1.259, 8.011, 1.888], [-1.259, 1.78, 3.147], [2.518, 2.67, 3.147], [-1.259, 5.341, 3.147], [2.518, 6.231, 3.147], [-3.777, 5.341, 3.147], [0.0, 6.231, 3.147], [1.259, 1.78, 3.147], [0.0, 9.792, 3.147], [1.259, 5.341, 3.147], [0.0, 2.67, 3.147], [-1.259, 8.902, 3.147], [-2.518, 6.231, 3.147], [1.255, 4.45, 4.39], [0.003, 3.559, 4.391], [-3.768, 8.011, 4.399], [5.038, 3.561, 4.409], [-2.52, 3.562, 4.402], [3.777, 4.448, 4.399], [-1.259, 8.012, 4.407], [1.255, 8.009, 4.411], [2.52, 3.564, 4.418], [-0.009, 7.119, 4.401], [-2.516, 7.117, 4.407], [-1.262, 4.444, 4.419], [-1.253, 1.792, 5.633], [0.012, 2.642, 5.656], [1.244, 5.364, 5.657], [2.508, 6.214, 5.639], [-0.013, 6.213, 5.651], [-1.254, 8.914, 5.679], [-3.779, 5.346, 5.687], [2.53, 2.668, 5.71], [1.27, 1.793, 5.646], [0.003, 9.78, 5.685], [-1.272, 5.336, 5.714], [-2.521, 6.213, 5.679], [1.209, 4.389, 6.759], [3.798, 4.482, 6.852], [-0.005, 7.114, 6.852], [-1.255, 7.971, 6.87], [0.047, 3.615, 6.761], [-2.542, 3.522, 6.865], [2.495, 3.681, 6.934], [-1.238, 4.319, 6.941], [0.003, 0.057, 6.871], [-3.772, 8.012, 6.844], [1.254, 7.949, 6.88], [-2.522, 7.155, 6.868], [3.986, 5.169, 8.009], [0.791, 4.718, 10.038], [1.227, 8.427, 8.157], [0.134, 2.306, 10.098], [-1.26, 4.683, 8.279], [-1.275, 8.529, 8.109], [-0.009, 6.445, 8.031], [2.511, 3.312, 8.26], [1.268, 1.562, 8.014], [-2.501, 6.595, 8.102], [2.298, 6.399, 8.033], [0.027, 10.261, 8.147], [-0.61, 3.771, 11.274], [0.845, 1.22, 11.513], [0.036, 8.021, 11.508], [1.829, 5.35, 11.514], [-0.393, 5.833, 12.785], [2.17, 7.536, 12.828], [1.276, 3.394, 13.048], [3.911, 5.222, 13.037], [-2.079, 8.144, 12.891], [0.5, 9.911, 12.983], [1.69, 5.491, 14.618], [3.444, 3.024, 14.551], [0.029, 7.741, 14.65], [-0.733, 3.781, 14.603], [0.992, 1.304, 14.695], [-2.373, 6.088, 14.528], [2.2, 7.554, 16.087], [3.853, 5.155, 16.067], [0.513, 9.884, 16.091], [-0.319, 5.744, 16.433], [1.354, 3.366, 16.316], [-2.004, 8.102, 16.378], [1.871, 5.501, 17.914], [3.543, 3.13, 17.921], [0.186, 7.881, 17.956], [-0.859, 3.573, 17.919], [0.814, 1.206, 17.926], [-2.54, 5.952, 17.926], [2.154, 7.49, 19.799], [3.856, 5.127, 19.811], [0.468, 9.872, 19.818], [-0.347, 5.721, 19.487], [1.338, 3.348, 19.397], [-2.033, 8.095, 19.444], [1.683, 5.344, 21.174], [3.357, 2.996, 21.268], [0.036, 7.762, 21.325], [-0.736, 3.679, 21.287], [0.97, 1.339, 21.244], [-2.385, 6.077, 21.166]]}}, {"contact_face": "(101)", "contact_strains_percent": [5.4, -4.0], "area_angstrom2": 26.9, "formula": "C90F12Ir12Ti12", "electron_barrier_eV": 0.83, "hole_barrier_eV": 4.47, "interface_energy_J_per_m2": null, "k_mesh": [6, 4, 1], "largest_force_eV_per_angstrom": 0.139, "relaxation_settled": true, "thickest_mixed_layer_angstrom": 0.0, "contact_atoms": 24, "contact_atoms_over_3.6_angstrom_from_the_semiconductors": 24, "structure_from_the_learned_potential": {"lattice_angstrom": [[2.518, 3.561, 0.0], [-5.035, 3.561, 0.0], [2.311, 0.732, 36.234]], "species": ["Ti", "Ti", "Ir", "Ir", "Ir", "Ir", "Ti", "Ti", "F", "F", "F", "F", "F", "F", "C", "C", "C", "C", "C", "C", "C", "C", "C", "C", "C", "C", "C", "C", "C", "C", "C", "C", "C", "C", "C", "C", "C", "C", "C", "C", "C", "C", "C", "C", "C", "C", "C", "C", "C", "C", "C", "C", "C", "C", "C", "C", "C", "C", "C", "C", "C", "C", "C", "C", "C", "C", "C", "C", "C", "C", "C", "C", "C", "C", "C", "C", "C", "C", "C", "C", "C", "C", "C", "C", "C", "C", "C", "C", "C", "C", "C", "C", "C", "C", "C", "C", "C", "C", "C", "C", "C", "C", "C", "C", "F", "F", "F", "F", "F", "F", "Ti", "Ti", "Ir", "Ir", "Ir", "Ir", "Ti", "Ti", "Ir", "Ir", "Ti", "Ti", "Ir", "Ir", "Ti", "Ti"], "cartesian_positions_angstrom": [[-1.582, 4.103, -14.14], [0.931, 2.323, -14.139], [-4.093, 3.221, -14.108], [-1.576, 1.446, -14.104], [-2.847, 5.015, -12.197], [-0.297, 3.225, -12.186], [-2.826, 2.354, -11.783], [-0.315, 0.549, -11.62], [-2.521, 6.707, -9.454], [-2.507, 3.122, -9.416], [-0.002, 3.098, -9.365], [-1.273, 1.402, -9.379], [-3.754, 4.98, -9.345], [-1.273, 4.982, -9.338], [-2.512, 3.596, -8.114], [0.006, 0.045, -8.126], [-3.77, 4.423, -8.1], [1.26, 4.421, -8.102], [0.003, 3.598, -8.095], [-1.252, 4.424, -8.092], [-2.511, 2.652, -6.923], [-2.52, 6.212, -6.932], [1.257, 1.796, -6.912], [-1.255, 5.359, -6.91], [0.002, 2.656, -6.912], [-1.252, 1.801, -6.914], [-2.515, 3.564, -5.659], [2.519, 3.564, -5.664], [-1.256, 4.451, -5.654], [-3.772, 4.45, -5.661], [1.26, 4.452, -5.657], [0.004, 3.563, -5.656], [-2.519, 2.667, -4.407], [-2.513, 6.228, -4.404], [-1.258, 5.339, -4.398], [0.0, 2.668, -4.402], [1.261, 1.781, -4.405], [-1.26, 1.784, -4.399], [-2.518, 3.561, -3.147], [-1.259, 4.451, -3.147], [-2.518, 7.121, -3.147], [-3.777, 4.451, -3.147], [-0.0, 3.561, -3.147], [-1.259, 0.89, -3.147], [-1.259, 5.341, -1.888], [-2.518, 2.67, -1.888], [-3.777, 5.341, -1.888], [-2.518, 6.231, -1.888], [-1.259, 1.78, -1.888], [-0.0, 2.67, -1.888], [-2.518, 3.561, -0.629], [-1.259, 4.451, -0.629], [-2.518, 7.121, -0.629], [-3.777, 4.451, -0.629], [-0.0, 3.561, -0.629], [1.259, 4.451, -0.629], [-1.259, 5.341, 0.629], [-2.518, 2.67, 0.629], [-3.777, 5.341, 0.629], [-2.518, 6.231, 0.629], [-1.259, 1.78, 0.629], [0.0, 2.67, 0.629], [-2.518, 3.561, 1.888], [-1.259, 4.451, 1.888], [-2.518, 7.121, 1.888], [-3.777, 4.451, 1.888], [-0.0, 3.561, 1.888], [1.259, 4.451, 1.888], [-1.259, 5.341, 3.147], [-2.518, 2.67, 3.147], [-3.777, 5.341, 3.147], [-2.518, 6.231, 3.147], [-1.259, 1.78, 3.147], [-0.0, 2.67, 3.147], [-2.518, 3.566, 4.399], [-3.779, 4.452, 4.403], [1.26, 4.45, 4.404], [-5.035, 3.562, 4.404], [-1.256, 4.451, 4.4], [0.001, 3.563, 4.402], [-1.257, 1.783, 5.663], [-1.257, 5.348, 5.654], [-3.781, 5.346, 5.659], [-0.002, 2.673, 5.661], [-2.521, 6.229, 5.662], [-2.515, 2.674, 5.659], [-1.262, 0.886, 6.919], [-2.515, 3.568, 6.914], [0.001, 0.008, 6.917], [-0.005, 3.566, 6.922], [-1.26, 4.456, 6.909], [-3.776, 4.452, 6.911], [-2.516, 2.662, 8.174], [-1.26, 1.8, 8.173], [1.258, 1.798, 8.166], [-1.253, 5.361, 8.167], [-2.516, 6.214, 8.178], [-0.001, 2.653, 8.186], [-3.774, 4.427, 9.346], [-2.516, 3.603, 9.363], [1.255, 4.424, 9.366], [-1.256, 4.428, 9.351], [0.002, 0.035, 9.377], [-0.0, 3.596, 9.382], [-3.778, 4.99, 10.582], [-1.259, 1.403, 10.633], [-1.252, 4.973, 10.608], [-2.518, 3.121, 10.645], [-2.503, 6.687, 10.687], [-0.015, 3.125, 10.706], [0.238, 4.128, 12.839], [-2.287, 5.94, 13.028], [-2.274, 3.23, 13.428], [0.244, 1.483, 13.443], [-1.021, 5.028, 15.34], [1.501, 3.257, 15.346], [-1.012, 2.374, 15.382], [-3.523, 4.153, 15.389], [-2.184, 3.375, 17.547], [0.328, 1.597, 17.543], [-2.179, 6.058, 17.671], [0.336, 4.277, 17.681], [-0.602, 5.626, 19.941], [1.918, 3.843, 19.938], [-3.127, 4.726, 19.793], [-0.609, 2.942, 19.803]]}, "structure_relaxed_in_r2scan": {"lattice_angstrom": [[2.518, 3.561, 0.0], [-5.035, 3.561, 0.0], [2.27, 0.696, 38.109]], "species": ["Ti", "Ti", "Ir", "Ir", "Ir", "Ir", "Ti", "Ti", "F", "F", "F", "F", "F", "F", "C", "C", "C", "C", "C", "C", "C", "C", "C", "C", "C", "C", "C", "C", "C", "C", "C", "C", "C", "C", "C", "C", "C", "C", "C", "C", "C", "C", "C", "C", "C", "C", "C", "C", "C", "C", "C", "C", "C", "C", "C", "C", "C", "C", "C", "C", "C", "C", "C", "C", "C", "C", "C", "C", "C", "C", "C", "C", "C", "C", "C", "C", "C", "C", "C", "C", "C", "C", "C", "C", "C", "C", "C", "C", "C", "C", "C", "C", "C", "C", "C", "C", "C", "C", "C", "C", "C", "C", "C", "C", "F", "F", "F", "F", "F", "F", "Ti", "Ti", "Ir", "Ir", "Ir", "Ir", "Ti", "Ti", "Ir", "Ir", "Ti", "Ti", "Ir", "Ir", "Ti", "Ti"], "cartesian_positions_angstrom": [[-1.576, 4.08, -15.126], [0.941, 2.3, -15.127], [-4.095, 3.188, -15.142], [-1.578, 1.408, -15.143], [-2.834, 4.973, -13.13], [-0.316, 3.194, -13.13], [-2.833, 2.307, -12.832], [-0.315, 0.527, -12.838], [-2.521, 6.638, -9.363], [-2.517, 3.08, -9.364], [0.002, 3.074, -9.357], [-1.255, 1.363, -9.366], [-3.773, 4.929, -9.361], [-1.263, 4.932, -9.361], [-2.517, 3.588, -8.119], [0.002, 0.026, -8.118], [-3.775, 4.424, -8.117], [1.26, 4.421, -8.118], [0.0, 3.586, -8.116], [-1.258, 4.424, -8.118], [-2.516, 2.658, -6.921], [-2.517, 6.218, -6.919], [1.259, 1.794, -6.918], [-1.258, 5.355, -6.921], [-0.0, 2.658, -6.918], [-1.258, 1.792, -6.92], [-2.516, 3.561, -5.663], [2.519, 3.562, -5.662], [-1.259, 4.452, -5.663], [-3.775, 4.45, -5.661], [1.259, 4.449, -5.663], [-0.001, 3.561, -5.661], [-2.517, 2.671, -4.405], [-2.517, 6.231, -4.405], [-1.258, 5.341, -4.405], [-0.001, 2.67, -4.404], [1.259, 1.781, -4.404], [-1.259, 1.78, -4.406], [-2.518, 3.561, -3.147], [-1.259, 4.451, -3.147], [-2.518, 7.121, -3.147], [-3.777, 4.451, -3.147], [0.0, 3.561, -3.147], [-1.259, 0.89, -3.147], [-1.259, 5.341, -1.888], [-2.518, 2.67, -1.888], [-3.777, 5.341, -1.888], [-2.518, 6.231, -1.888], [-1.259, 1.78, -1.888], [0.0, 2.67, -1.888], [-2.518, 3.561, -0.629], [-1.259, 4.451, -0.629], [-2.518, 7.121, -0.629], [-3.777, 4.451, -0.629], [0.0, 3.561, -0.629], [1.259, 4.451, -0.629], [-1.259, 5.341, 0.629], [-2.518, 2.67, 0.629], [-3.777, 5.341, 0.629], [-2.518, 6.231, 0.629], [-1.259, 1.78, 0.629], [0.0, 2.67, 0.629], [-2.518, 3.561, 1.888], [-1.259, 4.451, 1.888], [-2.518, 7.121, 1.888], [-3.777, 4.451, 1.888], [0.0, 3.561, 1.888], [1.259, 4.451, 1.888], [-1.259, 5.341, 3.147], [-2.518, 2.67, 3.147], [-3.777, 5.341, 3.147], [-2.518, 6.231, 3.147], [-1.259, 1.78, 3.147], [0.0, 2.67, 3.147], [-2.518, 3.561, 4.404], [-3.777, 4.45, 4.404], [1.259, 4.45, 4.404], [-5.035, 3.561, 4.404], [-1.259, 4.45, 4.404], [-0.0, 3.561, 4.404], [-1.259, 1.78, 5.66], [-1.259, 5.341, 5.662], [-3.776, 5.341, 5.661], [0.0, 2.67, 5.661], [-2.518, 6.231, 5.662], [-2.518, 2.67, 5.661], [-1.258, 0.89, 6.918], [-2.518, 3.561, 6.918], [0.001, 0.001, 6.92], [0.001, 3.561, 6.919], [-1.259, 4.45, 6.918], [-3.777, 4.451, 6.918], [-2.517, 2.658, 8.176], [-1.259, 1.792, 8.175], [1.257, 1.792, 8.176], [-1.258, 5.354, 8.174], [-2.519, 6.217, 8.177], [-0.001, 2.658, 8.178], [-3.777, 4.424, 9.372], [-2.518, 3.588, 9.373], [1.259, 4.425, 9.374], [-1.26, 4.425, 9.371], [-0.0, 0.027, 9.375], [-0.0, 3.59, 9.376], [-3.773, 4.938, 10.613], [-1.258, 1.379, 10.616], [-1.263, 4.935, 10.616], [-2.522, 3.086, 10.619], [-2.512, 6.646, 10.625], [-0.001, 3.087, 10.624], [0.258, 4.156, 13.953], [-2.26, 5.937, 13.95], [-2.258, 3.271, 14.251], [0.257, 1.486, 14.251], [-0.997, 5.055, 16.262], [1.52, 3.273, 16.261], [-0.998, 2.382, 16.246], [-3.516, 4.162, 16.244], [-2.213, 3.337, 18.377], [0.308, 1.556, 18.377], [-2.197, 6.028, 18.58], [0.321, 4.247, 18.579], [-0.612, 5.598, 20.849], [1.904, 3.819, 20.848], [-3.144, 4.688, 20.645], [-0.627, 2.908, 20.644]]}}], "notes_on_the_results": {"why_null": "Values of interface_energy_J_per_m2 and interface_energy_with_no_reservoir_J_per_m2 that aren't known to be sound are left out.", "notes": ["in cells 1 and 2 some or most of the terminating atoms have left the carbon, so the face is no longer as it's named", "in each cell the relaxation counts as settled only because its last two steps gained under 0.03 eV, so its energy could fall further", "the search could add or remove atoms at the chemical potentials given, as if from a reservoir"]}, "run_times": ["structure search with the learned potential PET-MAD, 3 runs (126 to 242 atoms): 542 to 2,039 s each on 16 vCPUs (AMD EPYC).", "r²SCAN relaxation in our DFT code, 3 runs (126 to 242 atoms): 363 to 3,015 s each on 16 vCPUs (Intel Xeon).", "r²SCAN relaxation of a contact's cell in our DFT code, 4 runs (126 to 242 atoms): 185 to 1,895 s each on 16 vCPUs (AMD EPYC, Intel Xeon).", "r²SCAN single point of a contact's cell in our DFT code, 2 runs (126 to 230 atoms): 84 to 148 s each on 16 vCPUs (AMD EPYC).", "r²SCAN single point of the bulk semiconductor in our DFT code (2 atoms): 3 s on 16 vCPUs (AMD EPYC).", "r²SCAN single points of the bulk references in our DFT code, 3 runs (2 atoms): 5 to 8 s each on 8 vCPUs (Intel Xeon).", "r²SCAN single points of the bulk references in our DFT code, 2 runs (1 to 2 atoms): 3 to 5 s each on 16 vCPUs (AMD EPYC).", "r²SCAN single point of a contact's cell in our DFT code (242 atoms): 126 s on 32 vCPUs (AMD EPYC)."]}